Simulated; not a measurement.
{"material": "amorphous Nb₂Zr₂O₉ on 4H-SiC", "family": "amorphous insulators on GaN and silicon carbide", "design": {"channel": "4H-SiC", "host": "Zr", "guest": "Nb", "share": 0.5, "nitrogen": 0}, "what": "one periodic stack of amorphous Nb₂Zr₂O₉ and 4H-SiC(0001), with two interfaces", "formula": "Nb14Zr14C120H24O75Si120", "method": "Quenched from the melt with the learned potential PET-MAD, and partly relaxed in r²SCAN with the channel's inner planes held. The barriers use this stack's line-up, HSE06 edges for the channel, and dielectric-dependent PBE0 edges for the vibrating glass. The channel is two mirrored halves, whose backs are capped with hydrogen and face each other across a gap.", "check_against_measurements": {"summary": "Barriers for holes were compared with 18 photoemission values from three groups, mostly of simple oxides on GaN. A change of insulator within one group's values was 0.63 eV off, against 1.03 eV for predicting no change, but among the metal oxides alone it was hardly better than predicting no change. Barriers for electrons failed the same check (1.6 eV off, no better than no change), and oxynitrides, the interface's own dipole and the other properties are unchecked.", "properties": {"barrier for holes": {"bar": "missed, with an error in a change of 0.63 eV, where 0.5 was allowed and predicting no change gives 1.03", "least_change_taken_as_resolved": "0.65 eV"}}, "failed": {"barrier for electrons": "an error in a change of 1.63 eV, against a bar of 0.50 and 1.60 for predicting no change"}}, "known_limit": "Against 12 measured cases on GaN and SiC, ten of this method's conduction edges were within about 0.8 eV, as often high as low. MgO's was about 3 eV too low, and that of an oxide of Al and Ti 1.5 eV too high. So a change in the barrier for electrons between insulators was no better than predicting none.", "caveats": ["By our own rule, a cell is partly crystallised if its cations' strongest Bragg peak is over half a perfect crystal's. Glassy ones have 0.15 to 0.4 of it, and some lie between.", "The hybrid's gaps of these glasses can miss those of real films by about 2 eV either way. Silica's is 9.9 eV against a measured 8.9 (Afanas'ev and Stesmans, 2000), and MgO's barriers on GaN are 2.3 eV for holes and 0.1 for electrons, against a measured 1.2 and 2.8 (Supardan and colleagues, 2019)."], "quench_ps": 13.8, "partly_crystallised": false, "strongest_bragg_peak_of_the_cations": 0.361, "barriers_ev": {"electrons": 0.097, "holes": 2.108}, "r2scan_gap_at_one_k_point_ev": 1.581, "largest_force_left_ev_angstrom": 0.18, "structure_from_learned_potential": {"lattice_angstrom": [[9.228, 5.328, 0.0], [-9.228, 5.328, 0.0], [0.0, 0.0, 48.397]], "sites_fractional": [["Si", 0.9973, 0.498, 0.565], ["Si", 0.1649, 0.8378, 0.5681], ["Si", 0.9997, 0.0041, 0.5652], ["Si", 0.1686, 0.3363, 0.5665], ["Si", 0.3324, 0.6668, 0.567], ["Si", 0.3309, 0.1668, 0.5669], ["Si", 0.5041, 0.4993, 0.567], ["Si", 0.67, 0.8372, 0.5669], ["Si", 0.5001, 0.9977, 0.5666], ["Si", 0.6689, 0.3328, 0.5663], ["Si", 0.8354, 0.6683, 0.5648], ["Si", 0.8351, 0.168, 0.5652], ["C", 0.166, 0.6691, 0.5547], ["C", 0.3337, 0.0005, 0.5541], ["C", 0.1674, 0.1701, 0.553], ["C", 0.3366, 0.5017, 0.5544], ["C", 0.4999, 0.8315, 0.5536], ["C", 0.5007, 0.3322, 0.554], ["C", 0.6673, 0.6682, 0.5537], ["C", 0.8332, 0.0015, 0.5526], ["C", 0.6665, 0.1659, 0.5535], ["C", 0.8325, 0.5003, 0.5523], ["C", 0.0003, 0.8359, 0.5532], ["C", 0.0023, 0.334, 0.5526], ["Si", 0.1668, 0.6677, 0.5148], ["Si", 0.3333, 0.9999, 0.5148], ["Si", 0.1668, 0.1676, 0.5142], ["Si", 0.3341, 0.5004, 0.5147], ["Si", 0.4998, 0.8327, 0.5145], ["Si", 0.5, 0.333, 0.5146], ["Si", 0.6664, 0.6669, 0.5144], ["Si", 0.8331, 0.0001, 0.514], ["Si", 0.6662, 0.1663, 0.5143], ["Si", 0.833, 0.4999, 0.5138], ["Si", 0.0003, 0.8338, 0.5142], ["Si", 0.0006, 0.3331, 0.5139], ["C", 0.1667, 0.5, 0.5013], ["C", 0.3333, 0.8333, 0.5013], ["C", 0.1667, 1.0, 0.5013], ["C", 0.3333, 0.3333, 0.5013], ["C", 0.5, 0.6667, 0.5013], ["C", 0.5, 0.1667, 0.5013], ["C", 0.6667, 0.5, 0.5013], ["C", 0.8333, 0.8333, 0.5013], ["C", 0.6667, 1.0, 0.5013], ["C", 0.8333, 0.3333, 0.5013], ["C", 0.0, 0.6667, 0.5013], ["C", 0.0, 0.1667, 0.5013], ["Si", 0.1667, 0.5, 0.4622], ["Si", 0.3333, 0.8333, 0.4622], ["Si", 0.1667, 1.0, 0.4622], ["Si", 0.3333, 0.3333, 0.4622], ["Si", 0.5, 0.6667, 0.4622], ["Si", 0.5, 0.1667, 0.4622], ["Si", 0.6667, 0.5, 0.4622], ["Si", 0.8333, 0.8333, 0.4622], ["Si", 0.6667, 1.0, 0.4622], ["Si", 0.8333, 0.3333, 0.4622], ["Si", 0.0, 0.6667, 0.4622], ["Si", 0.0, 0.1667, 0.4622], ["C", 0.1667, 0.6667, 0.4492], ["C", 0.3333, 0.0, 0.4492], ["C", 0.1667, 0.1667, 0.4492], ["C", 0.3333, 0.5, 0.4492], ["C", 0.5, 0.8333, 0.4492], ["C", 0.5, 0.3333, 0.4492], ["C", 0.6667, 0.6667, 0.4492], ["C", 0.8333, 0.0, 0.4492], ["C", 0.6667, 0.1667, 0.4492], ["C", 0.8333, 0.5, 0.4492], ["C", 0.0, 0.8333, 0.4492], ["C", 0.0, 0.3333, 0.4492], ["Si", 0.1667, 0.6667, 0.4101], ["Si", 0.3333, 0.0, 0.4101], ["Si", 0.1667, 0.1667, 0.4101], ["Si", 0.3333, 0.5, 0.4101], ["Si", 0.5, 0.8333, 0.4101], ["Si", 0.5, 0.3333, 0.4101], ["Si", 0.6667, 0.6667, 0.4101], ["Si", 0.8333, 0.0, 0.4101], ["Si", 0.6667, 0.1667, 0.4101], ["Si", 0.8333, 0.5, 0.4101], ["Si", 0.0, 0.8333, 0.4101], ["Si", 0.0, 0.3333, 0.4101], ["C", 1.0, 0.5, 0.3973], ["C", 0.1667, 0.8333, 0.3973], ["C", 0.0, 0.0, 0.3973], ["C", 0.1667, 0.3333, 0.3973], ["C", 0.3333, 0.6667, 0.3973], ["C", 0.3333, 0.1667, 0.3973], ["C", 0.5, 0.5, 0.3973], ["C", 0.6667, 0.8333, 0.3973], ["C", 0.5, 1.0, 0.3973], ["C", 0.6667, 0.3333, 0.3973], ["C", 0.8333, 0.6667, 0.3973], ["C", 0.8333, 0.1667, 0.3973], ["Si", 1.0, 0.5, 0.3581], ["Si", 0.1667, 0.8333, 0.3581], ["Si", 0.0, 0.0, 0.3581], ["Si", 0.1667, 0.3333, 0.3581], ["Si", 0.3333, 0.6667, 0.3581], ["Si", 0.3333, 0.1667, 0.3581], ["Si", 0.5, 0.5, 0.3581], ["Si", 0.6667, 0.8333, 0.3581], ["Si", 0.5, 1.0, 0.3581], ["Si", 0.6667, 0.3333, 0.3581], ["Si", 0.8333, 0.6667, 0.3581], ["Si", 0.8333, 0.1667, 0.3581], ["C", 0.1667, 0.6667, 0.3451], ["C", 0.3333, 0.0, 0.3451], ["C", 0.1667, 0.1667, 0.3451], ["C", 0.3333, 0.5, 0.3451], ["C", 0.5, 0.8333, 0.3451], ["C", 0.5, 0.3333, 0.3451], ["C", 0.6667, 0.6667, 0.3451], ["C", 0.8333, 0.0, 0.3451], ["C", 0.6667, 0.1667, 0.3451], ["C", 0.8333, 0.5, 0.3451], ["C", 0.0, 0.8333, 0.3451], ["C", 0.0, 0.3333, 0.3451], ["H", 0.1667, 0.6667, 0.323], ["H", 0.3333, 0.0, 0.323], ["H", 0.1667, 0.1667, 0.323], ["H", 0.3333, 0.5, 0.323], ["H", 0.5, 0.8333, 0.323], ["H", 0.5, 0.3333, 0.323], ["H", 0.6667, 0.6667, 0.323], ["H", 0.8333, 0.0, 0.323], ["H", 0.6667, 0.1667, 0.323], ["H", 0.8333, 0.5, 0.323], ["H", 0.0, 0.8333, 0.323], ["H", 0.0, 0.3333, 0.323], ["Si", 0.0002, 0.5056, 0.0006], ["Si", 0.1693, 0.8384, 0.0], ["Si", 0.0011, 0.0069, 0.9994], ["Si", 0.1683, 0.337, 0.9991], ["Si", 0.3288, 0.6671, 0.9979], ["Si", 0.3332, 0.1691, 0.0003], ["Si", 0.4999, 0.5056, 0.9988], ["Si", 0.671, 0.84, 0.9983], ["Si", 0.4992, 0.0052, 0.9994], ["Si", 0.6676, 0.338, 0.0003], ["Si", 0.8333, 0.6698, 0.9996], ["Si", 0.832, 0.1726, 0.0007], ["C", 0.1677, 0.6712, 0.0132], ["C", 0.3339, 0.0036, 0.0135], ["C", 0.1675, 0.1706, 0.0128], ["C", 0.3337, 0.5039, 0.0123], ["C", 0.4998, 0.8356, 0.0107], ["C", 0.5, 0.3383, 0.0121], ["C", 0.6665, 0.6711, 0.0123], ["C", 0.8337, 0.0052, 0.0128], ["C", 0.6655, 0.17, 0.0133], ["C", 0.8331, 0.5038, 0.0134], ["C", 0.0008, 0.8381, 0.012], ["C", 0.001, 0.3372, 0.0125], ["Si", 0.1673, 0.6676, 0.0519], ["Si", 0.3334, 0.0004, 0.0521], ["Si", 0.1668, 0.1673, 0.0518], ["Si", 0.3336, 0.5009, 0.0515], ["Si", 0.4998, 0.8334, 0.0509], ["Si", 0.4999, 0.3345, 0.0516], ["Si", 0.6663, 0.6674, 0.0515], ["Si", 0.8331, 0.0006, 0.0518], ["Si", 0.6663, 0.167, 0.0521], ["Si", 0.8333, 0.5008, 0.0521], ["Si", 0.0002, 0.8342, 0.0515], ["Si", 0.0004, 0.3339, 0.0518], ["C", 0.1667, 0.5, 0.0649], ["C", 0.3333, 0.8333, 0.0649], ["C", 0.1667, 1.0, 0.0649], ["C", 0.3333, 0.3333, 0.0649], ["C", 0.5, 0.6667, 0.0649], ["C", 0.5, 0.1667, 0.0649], ["C", 0.6667, 0.5, 0.0649], ["C", 0.8333, 0.8333, 0.0649], ["C", 0.6667, 1.0, 0.0649], ["C", 0.8333, 0.3333, 0.0649], ["C", 0.0, 0.6667, 0.0649], ["C", 0.0, 0.1667, 0.0649], ["Si", 0.1667, 0.5, 0.104], ["Si", 0.3333, 0.8333, 0.104], ["Si", 0.1667, 1.0, 0.104], ["Si", 0.3333, 0.3333, 0.104], ["Si", 0.5, 0.6667, 0.104], ["Si", 0.5, 0.1667, 0.104], ["Si", 0.6667, 0.5, 0.104], ["Si", 0.8333, 0.8333, 0.104], ["Si", 0.6667, 1.0, 0.104], ["Si", 0.8333, 0.3333, 0.104], ["Si", 0.0, 0.6667, 0.104], ["Si", 0.0, 0.1667, 0.104], ["C", 0.1667, 0.6667, 0.1171], ["C", 0.3333, 0.0, 0.1171], ["C", 0.1667, 0.1667, 0.1171], ["C", 0.3333, 0.5, 0.1171], ["C", 0.5, 0.8333, 0.1171], ["C", 0.5, 0.3333, 0.1171], ["C", 0.6667, 0.6667, 0.1171], ["C", 0.8333, 0.0, 0.1171], ["C", 0.6667, 0.1667, 0.1171], ["C", 0.8333, 0.5, 0.1171], ["C", 0.0, 0.8333, 0.1171], ["C", 0.0, 0.3333, 0.1171], ["Si", 0.1667, 0.6667, 0.1561], ["Si", 0.3333, 0.0, 0.1561], ["Si", 0.1667, 0.1667, 0.1561], ["Si", 0.3333, 0.5, 0.1561], ["Si", 0.5, 0.8333, 0.1561], ["Si", 0.5, 0.3333, 0.1561], ["Si", 0.6667, 0.6667, 0.1561], ["Si", 0.8333, 0.0, 0.1561], ["Si", 0.6667, 0.1667, 0.1561], ["Si", 0.8333, 0.5, 0.1561], ["Si", 0.0, 0.8333, 0.1561], ["Si", 0.0, 0.3333, 0.1561], ["C", 1.0, 0.5, 0.169], ["C", 0.1667, 0.8333, 0.169], ["C", 0.0, 0.0, 0.169], ["C", 0.1667, 0.3333, 0.169], ["C", 0.3333, 0.6667, 0.169], ["C", 0.3333, 0.1667, 0.169], ["C", 0.5, 0.5, 0.169], ["C", 0.6667, 0.8333, 0.169], ["C", 0.5, 1.0, 0.169], ["C", 0.6667, 0.3333, 0.169], ["C", 0.8333, 0.6667, 0.169], ["C", 0.8333, 0.1667, 0.169], ["Si", 1.0, 0.5, 0.2081], ["Si", 0.1667, 0.8333, 0.2081], ["Si", 0.0, 0.0, 0.2081], ["Si", 0.1667, 0.3333, 0.2081], ["Si", 0.3333, 0.6667, 0.2081], ["Si", 0.3333, 0.1667, 0.2081], ["Si", 0.5, 0.5, 0.2081], ["Si", 0.6667, 0.8333, 0.2081], ["Si", 0.5, 1.0, 0.2081], ["Si", 0.6667, 0.3333, 0.2081], ["Si", 0.8333, 0.6667, 0.2081], ["Si", 0.8333, 0.1667, 0.2081], ["C", 0.1667, 0.6667, 0.2211], ["C", 0.3333, 0.0, 0.2211], ["C", 0.1667, 0.1667, 0.2211], ["C", 0.3333, 0.5, 0.2211], ["C", 0.5, 0.8333, 0.2211], ["C", 0.5, 0.3333, 0.2211], ["C", 0.6667, 0.6667, 0.2211], ["C", 0.8333, 0.0, 0.2211], ["C", 0.6667, 0.1667, 0.2211], ["C", 0.8333, 0.5, 0.2211], ["C", 0.0, 0.8333, 0.2211], ["C", 0.0, 0.3333, 0.2211], ["H", 0.1667, 0.6667, 0.2432], ["H", 0.3333, 0.0, 0.2432], ["H", 0.1667, 0.1667, 0.2432], ["H", 0.3333, 0.5, 0.2432], ["H", 0.5, 0.8333, 0.2432], ["H", 0.5, 0.3333, 0.2432], ["H", 0.6667, 0.6667, 0.2432], ["H", 0.8333, 0.0, 0.2432], ["H", 0.6667, 0.1667, 0.2432], ["H", 0.8333, 0.5, 0.2432], ["H", 0.0, 0.8333, 0.2432], ["H", 0.0, 0.3333, 0.2432], ["Nb", 0.0065, 0.3795, 0.8893], ["O", 0.999, 0.0147, 0.5989], ["O", 0.0726, 0.0706, 0.8786], ["Zr", 0.0566, 0.1795, 0.7874], ["O", 0.6714, 0.0262, 0.9211], ["Nb", 0.2275, 0.0181, 0.7493], ["O", 0.5203, 0.3257, 0.7998], ["O", 0.1832, 0.844, 0.9659], ["O", 0.9541, 0.7831, 0.865], ["O", 0.4714, 0.4557, 0.6866], ["O", 0.303, 0.3565, 0.9055], ["O", 0.0555, 0.4647, 0.6449], ["O", 0.435, 0.7153, 0.7059], ["O", 0.4937, 0.8465, 0.8743], ["Zr", 0.1635, 0.0152, 0.6262], ["O", 0.3277, 0.8463, 0.9219], ["O", 0.6828, 0.6428, 0.6504], ["O", 0.26, 0.1629, 0.7167], ["O", 0.7558, 0.7798, 0.7552], ["O", 0.2012, 0.3317, 0.6612], ["O", 0.2901, 0.9095, 0.7278], ["Zr", 0.8326, 0.0071, 0.6297], ["O", 0.6857, 0.3419, 0.6003], ["O", 0.3064, 0.6505, 0.9642], ["O", 0.5013, 0.6752, 0.9205], ["O", 0.1795, 0.3425, 0.9655], ["Nb", 0.3517, 0.0371, 0.9396], ["Zr", 0.2773, 0.5667, 0.8017], ["Zr", 0.3223, 0.1484, 0.812], ["O", 0.9783, 0.4746, 0.598], ["Nb", 0.87, 0.7957, 0.7887], ["O", 0.5252, 0.4947, 0.6012], ["Zr", 0.1212, 0.663, 0.9391], ["O", 0.2309, 0.183, 0.773], ["O", 0.1313, 0.3766, 0.862], ["Nb", 0.313, 0.271, 0.6839], ["O", 0.3392, 0.8695, 0.6476], ["Nb", 0.0116, 0.8949, 0.897], ["O", 0.1065, 0.3824, 0.7907], ["Nb", 0.563, 0.4712, 0.8249], ["O", 0.8231, 0.1762, 0.9661], ["O", 0.4992, 0.9786, 0.6003], ["Nb", 0.6914, 0.53, 0.6238], ["O", 0.3315, 0.1569, 0.9664], ["Nb", 0.2195, 0.4673, 0.6342], ["O", 0.7048, 0.5063, 0.8509], ["Zr", 0.8474, 0.5503, 0.8822], ["Zr", 0.3123, 0.4793, 0.9367], ["O", 0.1971, 0.0023, 0.9164], ["O", 0.8234, 0.6664, 0.9661], ["O", 0.3482, 0.6758, 0.767], ["O", 0.8426, 0.8692, 0.9164], ["Nb", 0.5009, 0.8495, 0.9096], ["Zr", 0.6835, 0.6631, 0.9383], ["O", 0.839, 0.1726, 0.5993], ["Zr", 0.8612, 0.0422, 0.9399], ["O", 0.1652, 0.5265, 0.9155], ["O", 0.0019, 0.5184, 0.9673], ["Nb", 0.4535, 0.8324, 0.6287], ["Zr", 0.2328, 0.2649, 0.8683], ["O", 0.3274, 0.6633, 0.6016], ["O", 0.4204, 0.5316, 0.8216], ["O", 0.1544, 0.857, 0.6015], ["O", 0.673, 0.3371, 0.9667], ["O", 0.7009, 0.6455, 0.8035], ["O", 0.0399, 0.8873, 0.7586], ["O", 0.3091, 0.1607, 0.6002], ["O", 0.3352, 0.0204, 0.7795], ["O", 0.9965, 0.0246, 0.9658], ["O", 0.6827, 0.8538, 0.6005], ["O", 0.5125, 0.168, 0.9195], ["O", 0.9473, 0.2138, 0.9116], ["O", 0.8332, 0.1852, 0.6484], ["O", 0.8978, 0.967, 0.8014], ["O", 0.0065, 0.72, 0.9139], ["O", 0.831, 0.6596, 0.5994], ["O", 0.1768, 0.3549, 0.601], ["O", 0.866, 0.4244, 0.9166], ["Zr", 0.5652, 0.6961, 0.6794], ["O", 0.9408, 0.1006, 0.748], ["O", 0.7737, 0.4364, 0.6463], ["Zr", 0.4074, 0.8152, 0.7369], ["O", 0.065, 0.626, 0.8665], ["O", 0.3167, 0.1504, 0.6574], ["O", 0.9917, 0.739, 0.8083], ["Nb", 0.8575, 0.3409, 0.6271], ["Zr", 0.716, 0.246, 0.936], ["O", 0.7028, 0.5618, 0.9078], ["O", 0.2451, 0.9673, 0.8382], ["O", 0.6254, 0.8809, 0.6514], ["Nb", 0.7774, 0.9362, 0.7352], ["O", 0.694, 0.8524, 0.9642], ["O", 0.392, 0.6277, 0.649], ["O", 0.8589, 0.3625, 0.8678], ["O", 0.1586, 0.1812, 0.8235], ["O", 0.4951, 0.0205, 0.9658], ["Nb", 0.1193, 0.7665, 0.838], ["O", 0.2314, 0.7038, 0.8198], ["O", 0.9899, 0.9951, 0.6484], ["O", 0.6182, 0.9594, 0.7422], ["O", 0.7463, 0.8552, 0.6997], ["O", 0.5, 0.5166, 0.964], ["O", 0.41, 0.2936, 0.8475]]}, "structure_after_r2scan": {"lattice_angstrom": [[9.228, 5.328, 0.0], [-9.228, 5.328, 0.0], [0.0, 0.0, 48.397]], "sites_fractional": [["Si", 0.998, 0.4965, 0.5655], ["Si", 0.164, 0.833, 0.5674], ["Si", 0.9978, 0.0017, 0.5648], ["Si", 0.1687, 0.3335, 0.5663], ["Si", 0.3327, 0.664, 0.5665], ["Si", 0.3285, 0.1628, 0.5672], ["Si", 0.5025, 0.4966, 0.567], ["Si", 0.6681, 0.8354, 0.5667], ["Si", 0.4983, 0.995, 0.5668], ["Si", 0.6661, 0.3307, 0.5664], ["Si", 0.8335, 0.6658, 0.5655], ["Si", 0.8349, 0.1676, 0.5655], ["C", 0.1657, 0.666, 0.5544], ["C", 0.3327, 0.9981, 0.5541], ["C", 0.1663, 0.1671, 0.5529], ["C", 0.3361, 0.499, 0.5541], ["C", 0.4991, 0.8303, 0.5534], ["C", 0.4983, 0.3294, 0.5541], ["C", 0.6664, 0.6663, 0.5541], ["C", 0.8319, 0.0004, 0.5526], ["C", 0.6654, 0.1643, 0.554], ["C", 0.8322, 0.4988, 0.5529], ["C", 0.9986, 0.833, 0.5534], ["C", 0.0021, 0.3328, 0.5529], ["Si", 0.1666, 0.667, 0.5147], ["Si", 0.3332, 0.9996, 0.5148], ["Si", 0.1667, 0.1671, 0.5142], ["Si", 0.3342, 0.4998, 0.5145], ["Si", 0.4997, 0.8326, 0.5144], ["Si", 0.4994, 0.3322, 0.5146], ["Si", 0.6663, 0.6666, 0.5145], ["Si", 0.8328, 0.0001, 0.5139], ["Si", 0.666, 0.166, 0.5145], ["Si", 0.8329, 0.4998, 0.5141], ["Si", 0.9997, 0.833, 0.5142], ["Si", 0.0006, 0.3329, 0.5141], ["C", 0.1667, 0.5, 0.5013], ["C", 0.3333, 0.8333, 0.5013], ["C", 0.1667, 1.0, 0.5013], ["C", 0.3333, 0.3333, 0.5013], ["C", 0.5, 0.6667, 0.5013], ["C", 0.5, 0.1667, 0.5013], ["C", 0.6667, 0.5, 0.5013], ["C", 0.8333, 0.8333, 0.5013], ["C", 0.6667, 1.0, 0.5013], ["C", 0.8333, 0.3333, 0.5013], ["C", 0.0, 0.6667, 0.5013], ["C", 0.0, 0.1667, 0.5013], ["Si", 0.1667, 0.5, 0.4622], ["Si", 0.3333, 0.8333, 0.4622], ["Si", 0.1667, 1.0, 0.4622], ["Si", 0.3333, 0.3333, 0.4622], ["Si", 0.5, 0.6667, 0.4622], ["Si", 0.5, 0.1667, 0.4622], ["Si", 0.6667, 0.5, 0.4622], ["Si", 0.8333, 0.8333, 0.4622], ["Si", 0.6667, 1.0, 0.4622], ["Si", 0.8333, 0.3333, 0.4622], ["Si", 0.0, 0.6667, 0.4622], ["Si", 0.0, 0.1667, 0.4622], ["C", 0.1667, 0.6667, 0.4492], ["C", 0.3333, 0.0, 0.4492], ["C", 0.1667, 0.1667, 0.4492], ["C", 0.3333, 0.5, 0.4492], ["C", 0.5, 0.8333, 0.4492], ["C", 0.5, 0.3333, 0.4492], ["C", 0.6667, 0.6667, 0.4492], ["C", 0.8333, 0.0, 0.4492], ["C", 0.6667, 0.1667, 0.4492], ["C", 0.8333, 0.5, 0.4492], ["C", 0.0, 0.8333, 0.4492], ["C", 0.0, 0.3333, 0.4492], ["Si", 0.1667, 0.6667, 0.4101], ["Si", 0.3333, 0.0, 0.4101], ["Si", 0.1667, 0.1667, 0.4101], ["Si", 0.3333, 0.5, 0.4101], ["Si", 0.5, 0.8333, 0.4101], ["Si", 0.5, 0.3333, 0.4101], ["Si", 0.6667, 0.6667, 0.4101], ["Si", 0.8333, 0.0, 0.4101], ["Si", 0.6667, 0.1667, 0.4101], ["Si", 0.8333, 0.5, 0.4101], ["Si", 0.0, 0.8333, 0.4101], ["Si", 0.0, 0.3333, 0.4101], ["C", 1.0, 0.5, 0.3973], ["C", 0.1667, 0.8333, 0.3973], ["C", 0.0, 0.0, 0.3973], ["C", 0.1667, 0.3333, 0.3973], ["C", 0.3333, 0.6667, 0.3973], ["C", 0.3333, 0.1667, 0.3973], ["C", 0.5, 0.5, 0.3973], ["C", 0.6667, 0.8333, 0.3973], ["C", 0.5, 1.0, 0.3973], ["C", 0.6667, 0.3333, 0.3973], ["C", 0.8333, 0.6667, 0.3973], ["C", 0.8333, 0.1667, 0.3973], ["Si", 1.0, 0.5, 0.3581], ["Si", 0.1667, 0.8333, 0.3581], ["Si", 0.0, 0.0, 0.3581], ["Si", 0.1667, 0.3333, 0.3581], ["Si", 0.3333, 0.6667, 0.3581], ["Si", 0.3333, 0.1667, 0.3581], ["Si", 0.5, 0.5, 0.3581], ["Si", 0.6667, 0.8333, 0.3581], ["Si", 0.5, 1.0, 0.3581], ["Si", 0.6667, 0.3333, 0.3581], ["Si", 0.8333, 0.6667, 0.3581], ["Si", 0.8333, 0.1667, 0.3581], ["C", 0.1667, 0.6667, 0.3451], ["C", 0.3333, 0.0, 0.3451], ["C", 0.1667, 0.1667, 0.3451], ["C", 0.3333, 0.5, 0.3451], ["C", 0.5, 0.8333, 0.3451], ["C", 0.5, 0.3333, 0.3451], ["C", 0.6667, 0.6667, 0.3451], ["C", 0.8333, 0.0, 0.3451], ["C", 0.6667, 0.1667, 0.3451], ["C", 0.8333, 0.5, 0.3451], ["C", 0.0, 0.8333, 0.3451], ["C", 0.0, 0.3333, 0.3451], ["H", 0.1667, 0.6667, 0.323], ["H", 0.3333, 0.0, 0.323], ["H", 0.1667, 0.1667, 0.323], ["H", 0.3333, 0.5, 0.323], ["H", 0.5, 0.8333, 0.323], ["H", 0.5, 0.3333, 0.323], ["H", 0.6667, 0.6667, 0.323], ["H", 0.8333, 0.0, 0.323], ["H", 0.6667, 0.1667, 0.323], ["H", 0.8333, 0.5, 0.323], ["H", 0.0, 0.8333, 0.323], ["H", 0.0, 0.3333, 0.323], ["Si", 0.9994, 0.5021, 0.0009], ["Si", 0.1696, 0.8346, 0.0005], ["Si", 0.0009, 0.0032, 0.9998], ["Si", 0.1683, 0.3337, 0.9995], ["Si", 0.329, 0.6631, 0.9983], ["Si", 0.3322, 0.1654, 0.0007], ["Si", 0.4994, 0.5016, 0.9993], ["Si", 0.6709, 0.8361, 0.9983], ["Si", 0.5002, 0.0031, 0.9995], ["Si", 0.6673, 0.3351, 0.0006], ["Si", 0.8331, 0.6665, 0.0002], ["Si", 0.8324, 0.1686, 0.0006], ["C", 0.1675, 0.6678, 0.0133], ["C", 0.3343, 0.0007, 0.0136], ["C", 0.1673, 0.1676, 0.013], ["C", 0.3337, 0.5008, 0.0126], ["C", 0.4999, 0.8331, 0.0105], ["C", 0.4993, 0.3347, 0.0123], ["C", 0.6661, 0.6679, 0.0125], ["C", 0.8335, 0.0019, 0.0129], ["C", 0.6665, 0.1677, 0.0133], ["C", 0.8328, 0.5009, 0.0136], ["C", 0.0012, 0.8351, 0.0121], ["C", 0.0009, 0.3342, 0.0124], ["Si", 0.1672, 0.667, 0.052], ["Si", 0.3335, 0.9999, 0.0522], ["Si", 0.1667, 0.1668, 0.0519], ["Si", 0.3335, 0.5003, 0.0516], ["Si", 0.4998, 0.8329, 0.0509], ["Si", 0.4997, 0.3338, 0.0517], ["Si", 0.6661, 0.6669, 0.0516], ["Si", 0.833, 0.0, 0.0518], ["Si", 0.6665, 0.1665, 0.0521], ["Si", 0.8331, 0.5002, 0.0522], ["Si", 0.0002, 0.8336, 0.0516], ["Si", 0.0003, 0.3333, 0.0518], ["C", 0.1667, 0.5, 0.0649], ["C", 0.3333, 0.8333, 0.0649], ["C", 0.1667, 1.0, 0.0649], ["C", 0.3333, 0.3333, 0.0649], ["C", 0.5, 0.6667, 0.0649], ["C", 0.5, 0.1667, 0.0649], ["C", 0.6667, 0.5, 0.0649], ["C", 0.8333, 0.8333, 0.0649], ["C", 0.6667, 1.0, 0.0649], ["C", 0.8333, 0.3333, 0.0649], ["C", 0.0, 0.6667, 0.0649], ["C", 0.0, 0.1667, 0.0649], ["Si", 0.1667, 0.5, 0.104], ["Si", 0.3333, 0.8333, 0.104], ["Si", 0.1667, 1.0, 0.104], ["Si", 0.3333, 0.3333, 0.104], ["Si", 0.5, 0.6667, 0.104], ["Si", 0.5, 0.1667, 0.104], ["Si", 0.6667, 0.5, 0.104], ["Si", 0.8333, 0.8333, 0.104], ["Si", 0.6667, 1.0, 0.104], ["Si", 0.8333, 0.3333, 0.104], ["Si", 0.0, 0.6667, 0.104], ["Si", 0.0, 0.1667, 0.104], ["C", 0.1667, 0.6667, 0.1171], ["C", 0.3333, 0.0, 0.1171], ["C", 0.1667, 0.1667, 0.1171], ["C", 0.3333, 0.5, 0.1171], ["C", 0.5, 0.8333, 0.1171], ["C", 0.5, 0.3333, 0.1171], ["C", 0.6667, 0.6667, 0.1171], ["C", 0.8333, 0.0, 0.1171], ["C", 0.6667, 0.1667, 0.1171], ["C", 0.8333, 0.5, 0.1171], ["C", 0.0, 0.8333, 0.1171], ["C", 0.0, 0.3333, 0.1171], ["Si", 0.1667, 0.6667, 0.1561], ["Si", 0.3333, 0.0, 0.1561], ["Si", 0.1667, 0.1667, 0.1561], ["Si", 0.3333, 0.5, 0.1561], ["Si", 0.5, 0.8333, 0.1561], ["Si", 0.5, 0.3333, 0.1561], ["Si", 0.6667, 0.6667, 0.1561], ["Si", 0.8333, 0.0, 0.1561], ["Si", 0.6667, 0.1667, 0.1561], ["Si", 0.8333, 0.5, 0.1561], ["Si", 0.0, 0.8333, 0.1561], ["Si", 0.0, 0.3333, 0.1561], ["C", 1.0, 0.5, 0.169], ["C", 0.1667, 0.8333, 0.169], ["C", 0.0, 0.0, 0.169], ["C", 0.1667, 0.3333, 0.169], ["C", 0.3333, 0.6667, 0.169], ["C", 0.3333, 0.1667, 0.169], ["C", 0.5, 0.5, 0.169], ["C", 0.6667, 0.8333, 0.169], ["C", 0.5, 1.0, 0.169], ["C", 0.6667, 0.3333, 0.169], ["C", 0.8333, 0.6667, 0.169], ["C", 0.8333, 0.1667, 0.169], ["Si", 1.0, 0.5, 0.2081], ["Si", 0.1667, 0.8333, 0.2081], ["Si", 0.0, 0.0, 0.2081], ["Si", 0.1667, 0.3333, 0.2081], ["Si", 0.3333, 0.6667, 0.2081], ["Si", 0.3333, 0.1667, 0.2081], ["Si", 0.5, 0.5, 0.2081], ["Si", 0.6667, 0.8333, 0.2081], ["Si", 0.5, 1.0, 0.2081], ["Si", 0.6667, 0.3333, 0.2081], ["Si", 0.8333, 0.6667, 0.2081], ["Si", 0.8333, 0.1667, 0.2081], ["C", 0.1667, 0.6667, 0.2211], ["C", 0.3333, 0.0, 0.2211], ["C", 0.1667, 0.1667, 0.2211], ["C", 0.3333, 0.5, 0.2211], ["C", 0.5, 0.8333, 0.2211], ["C", 0.5, 0.3333, 0.2211], ["C", 0.6667, 0.6667, 0.2211], ["C", 0.8333, 0.0, 0.2211], ["C", 0.6667, 0.1667, 0.2211], ["C", 0.8333, 0.5, 0.2211], ["C", 0.0, 0.8333, 0.2211], ["C", 0.0, 0.3333, 0.2211], ["H", 0.1667, 0.6667, 0.2432], ["H", 0.3333, 0.0, 0.2432], ["H", 0.1667, 0.1667, 0.2432], ["H", 0.3333, 0.5, 0.2432], ["H", 0.5, 0.8333, 0.2432], ["H", 0.5, 0.3333, 0.2432], ["H", 0.6667, 0.6667, 0.2432], ["H", 0.8333, 0.0, 0.2432], ["H", 0.6667, 0.1667, 0.2432], ["H", 0.8333, 0.5, 0.2432], ["H", 0.0, 0.8333, 0.2432], ["H", 0.0, 0.3333, 0.2432], ["Nb", 0.0112, 0.3602, 0.8874], ["O", 0.9942, 0.009, 0.5985], ["O", 0.0696, 0.0365, 0.878], ["Zr", 0.0443, 0.1176, 0.7909], ["O", 0.6766, 0.0175, 0.921], ["Nb", 0.2134, 0.9442, 0.7513], ["O", 0.508, 0.2615, 0.8019], ["O", 0.1877, 0.8378, 0.9663], ["O", 0.9474, 0.74, 0.8659], ["O", 0.4657, 0.3247, 0.6901], ["O", 0.3038, 0.3356, 0.9057], ["O", 0.0778, 0.4482, 0.6452], ["O", 0.4477, 0.6642, 0.7077], ["O", 0.4962, 0.8388, 0.8749], ["Zr", 0.1536, 0.9958, 0.6248], ["O", 0.3309, 0.8374, 0.9225], ["O", 0.66, 0.5955, 0.6542], ["O", 0.2345, 0.0756, 0.7195], ["O", 0.7483, 0.7291, 0.7554], ["O", 0.2287, 0.3053, 0.6602], ["O", 0.2759, 0.829, 0.7318], ["Zr", 0.8368, 0.0061, 0.6289], ["O", 0.6766, 0.3393, 0.6006], ["O", 0.3064, 0.6417, 0.9645], ["O", 0.4993, 0.664, 0.9206], ["O", 0.1798, 0.335, 0.9658], ["Nb", 0.3402, 0.0234, 0.9406], ["Zr", 0.2614, 0.501, 0.8063], ["Zr", 0.3126, 0.0878, 0.814], ["O", 0.9818, 0.4765, 0.5988], ["Nb", 0.8594, 0.7314, 0.7895], ["O", 0.5223, 0.4899, 0.6015], ["Zr", 0.131, 0.6514, 0.94], ["O", 0.2095, 0.1069, 0.7757], ["O", 0.1352, 0.3501, 0.8601], ["Nb", 0.2896, 0.189, 0.6861], ["O", 0.3435, 0.8373, 0.6488], ["Nb", 0.0014, 0.8626, 0.8973], ["O", 0.0947, 0.3208, 0.7933], ["Nb", 0.5532, 0.4111, 0.8265], ["O", 0.8232, 0.1661, 0.9659], ["O", 0.4943, 0.9741, 0.6007], ["Nb", 0.6866, 0.5106, 0.6232], ["O", 0.3273, 0.1489, 0.9667], ["Nb", 0.2406, 0.4427, 0.6354], ["O", 0.693, 0.4569, 0.853], ["Zr", 0.8337, 0.5134, 0.8854], ["Zr", 0.3108, 0.463, 0.9364], ["O", 0.1812, 0.9786, 0.918], ["O", 0.8228, 0.6614, 0.9667], ["O", 0.3382, 0.6059, 0.771], ["O", 0.8406, 0.8548, 0.9166], ["Nb", 0.5037, 0.8409, 0.9102], ["Zr", 0.682, 0.6552, 0.9397], ["O", 0.8426, 0.1743, 0.5996], ["Zr", 0.8704, 0.0384, 0.9393], ["O", 0.1644, 0.5081, 0.9163], ["O", 0.001, 0.5136, 0.9675], ["Nb", 0.458, 0.8202, 0.6266], ["Zr", 0.232, 0.2338, 0.8695], ["O", 0.3337, 0.6581, 0.6006], ["O", 0.4109, 0.4714, 0.8256], ["O", 0.1512, 0.8415, 0.601], ["O", 0.6703, 0.3326, 0.967], ["O", 0.6887, 0.5751, 0.8025], ["O", 0.0248, 0.811, 0.7605], ["O", 0.3047, 0.151, 0.6006], ["O", 0.3239, 0.9563, 0.7821], ["O", 0.9978, 0.0177, 0.9662], ["O", 0.6765, 0.851, 0.6005], ["O", 0.4989, 0.1497, 0.9193], ["O", 0.9711, 0.1994, 0.9107], ["O", 0.8459, 0.1815, 0.6495], ["O", 0.8867, 0.8991, 0.8038], ["O", 0.0042, 0.697, 0.9153], ["O", 0.8243, 0.655, 0.6006], ["O", 0.1799, 0.3444, 0.6007], ["O", 0.8514, 0.3866, 0.9165], ["Zr", 0.5875, 0.7084, 0.6772], ["O", 0.9268, 0.05, 0.7523], ["O", 0.7903, 0.4335, 0.6458], ["Zr", 0.3988, 0.7425, 0.7404], ["O", 0.0544, 0.5765, 0.8712], ["O", 0.2845, 0.0683, 0.6585], ["O", 0.9788, 0.6789, 0.8111], ["Nb", 0.8796, 0.3426, 0.6285], ["Zr", 0.6958, 0.2211, 0.9379], ["O", 0.7019, 0.5477, 0.9092], ["O", 0.2365, 0.9085, 0.8408], ["O", 0.6331, 0.8772, 0.6514], ["Nb", 0.767, 0.8908, 0.7384], ["O", 0.6935, 0.8432, 0.9642], ["O", 0.4076, 0.6141, 0.6481], ["O", 0.8519, 0.3196, 0.8682], ["O", 0.1541, 0.1299, 0.8258], ["O", 0.5001, 0.0217, 0.9656], ["Nb", 0.1058, 0.7115, 0.8409], ["O", 0.211, 0.6358, 0.8241], ["O", 0.9796, 0.9766, 0.6483], ["O", 0.6015, 0.9, 0.7477], ["O", 0.7591, 0.8477, 0.7006], ["O", 0.4988, 0.5097, 0.9646], ["O", 0.4024, 0.2374, 0.8497]]}, "definitions": "The barrier for holes is the channel's valence edge less the insulator's, and that for electrons is the insulator's conduction edge less the channel's. By our own rule, the glass's valence edge passes over one filled level for every 20 anions, which in oxides usually puts it 0.2 to 0.7 eV under the highest, and with nitrogen can put it further. Its conduction edge passes over up to as many empty levels that are spread over fewer than ten atoms.", "run_times": ["r²SCAN and HSE06 on the channel's crystal (8 atoms): 8 s on 16 vCPUs (Intel Xeon).", "melt, quench and vibrations of the glass with PET-MAD, 6 runs (104 atoms): 1,375 to 3,407 s each on 4 vCPUs (AMD EPYC).", "r²SCAN relaxation of the glass in the DFT code, 6 runs (104 atoms): 131 to 710 s each on 16 vCPUs (AMD EPYC, Intel Xeon).", "levels of the glass in the DFT code, once with HSE06 and twice with dielectric-dependent PBE0, 6 runs (104 atoms): 234 to 483 s each on 16 vCPUs (AMD EPYC, Intel Xeon).", "melt and quench of the insulator on the channel with PET-MAD, 10 runs (271 atoms): 832 to 1,560 s each on 16 vCPUs (AMD EPYC, Intel Xeon).", "r²SCAN relaxation of the stack in the DFT code, 10 runs (367 atoms): 268 to 632 s each on 16 vCPUs (AMD EPYC, Intel Xeon)."]}